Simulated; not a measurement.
{"formula": "CsLiUF8", "space_group": "I-4", "property": "effective masses", "method": {"name": "r²SCAN without spin–orbit coupling or phonons, as the bare bands' conductivity masses, averaged over each edge's carriers at 300 K", "program": "The DFT code and BoltzTraP2 26.3.1"}, "notes": ["A carrier's mass is the harmonic mean over directions.", "The distance to the next band is the least at one k-point, among the states within 0.1 eV of the edge.", "A density-of-states mass gives the effective density of states at 300 K, and can lie under the conductivity mass where a band isn't parabolic.", "Values are capped at 50 mₑ. A heavier mass is only rough, and the interpolation's noise can make it far too light.", "In reality an actinide's 5f bands are much changed by spin–orbit coupling and by correlation, which are left out, so the figures for any edge that is made of them are only a rough guide.", "Coordinates of k are in the reciprocal axes of the conventional cell.", "The remaining notes are on the crystal's structure and ground state.", "In our tests against measurement, r²SCAN bound uranium's fluorides and chlorides too strongly, by 0.06 to 0.24 eV per atom, and most at its highest valences.", "Where empty 5f levels set the gap, that in r²SCAN can be far narrower than a hybrid functional's, and we haven't tested it against measurement.", "With spin–orbit coupling a gap in r²SCAN is usually too narrow, so it needn't be nearer the real one than the gap without."], "caution": "Some of these results are doubtful; see the notes after them.", "structure": {"cell": {"a": 5.205, "c": 14.427}, "sites": [["Cs", "2a", 0, 0, 0], ["Li", "2c", 0, 0.5, 0.25], ["U", "2d", 0, 0.5, 0.75], ["F", "8g", 0.1515, 0.2834, 0.6398], ["F", "8g", 0.1898, 0.7753, 0.1941]], "relaxed_in": "r²SCAN", "starting_structure": "a calculated one, made by putting other elements into a structure from the Materials Project or the Crystallography Open Database and relaxing it with the learned potential PET-OMat"}, "values": {"electron_mass_mₑ": "over 50", "electron_masses_by_direction_mₑ": {"in the ab plane": "over 50", "along c": "over 50"}, "electron_density_of_states_mass_mₑ": 29, "effective_density_of_conduction_states_at_300_K_per_cm3": 3.9e+21, "conduction_bottom_at": "Γ", "distance_to_the_next_conduction_band_eV": 0.07, "hole_mass_mₑ": 13, "hole_masses_by_direction_mₑ": {"in the ab plane": 9.2, "along c": "over 50"}, "hole_density_of_states_mass_mₑ": 13, "effective_density_of_valence_states_at_300_K_per_cm3": 1.2e+21, "valence_top_at": "zone-boundary point k = (0.5, 0.5, 0.5)", "distance_to_the_next_valence_band_eV": 0.09}, "ground_state": {"method": "r²SCAN", "program": "dft", "energy_above_hull_meV_per_atom": 42, "magnetic_order": "none"}, "notes_on_the_results": {"notes": ["Electrons, whose edge lies at Γ: 150 mₑ in the ab plane and 190 along c, with a harmonic mean of 160. Their density-of-states mass, with all bands and valleys, is 29.1 mₑ. At the edge's own wavevector, the next band lies 0.18 eV higher. Among the states within 0.1 eV of the edge, that vertical distance falls to about 0.07 eV.", "Holes, whose edge lies at the zone-boundary point k = (0.5, 0.5, 0.5): 9.16 mₑ in the ab plane and 240 along c, with a harmonic mean of 13.5. Their density-of-states mass, with all bands and valleys, is 12.9 mₑ. At the edge's own wavevector, the next band lies 0.29 eV lower. Among the states within 0.1 eV of the edge, that vertical distance falls to about 0.09 eV.", "With spin–orbit coupling the conduction bottom is at a point near k = (0.22, 0.22, 0), so the electrons' masses may differ from these."], "on_the_method": {"known_error": "We have no test on bands as narrow as its electrons' and holes', whose masses depend strongly on the functional, and whose real carriers often hop as small polarons."}}, "run_times": {"this_property": ["r²SCAN single point with band energies, 2 runs (11 atoms, 75 k-points): 21 s (bands at 44 k-points) and 36 s (bands at 84 k-points) on 4 vCPUs (Intel Xeon).", "r²SCAN single point with band energies, 2 runs (11 atoms, 75 k-points, bands at 320 k-points): 17 to 20 s each on 16 vCPUs (Intel Xeon).", "BoltzTraP2, band interpolation and Boltzmann transport (11 atoms, 11 bands, 88 irreducible k-points): 8 s on 4 vCPUs (Intel Xeon).", "Together these used 14 vCPU-minutes."]}}